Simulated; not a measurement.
{"material": "amorphous Si₄₉H₂₉N₂₂ at 2.211 g/cm³", "family": "covalent amorphous films", "design": {"base": "Si", "second": "N", "second_percent": 22, "third": "H", "third_percent": 29, "fourth": null, "fourth_percent": 0, "packing": 92}, "nominal_atomic_percent": {"H": 29.0, "N": 22.0, "Si": 49.0}, "method": "One cell of this glass, which learned potentials quenched from the melt and DFT then relaxed. One cell's values scatter about the glass's. Springs hindered gas molecules from forming while it was hot, and where there is Si they also hinder any O from bonding to C or H. The density is an input. So fast a quench leaves far more dangling bonds than a real film has, and the composition may really crystallise or unmix. VASP then calculated the cells in r²SCAN+rVV10 at one k-point, without spin. A cell counts as relaxed if no force is over 0.15 eV/Å. A learned potential proposes how the ions follow a strain or a field, and directions in which it slides are pinned. That can leave one cell's modulus a fifth too high. The moduli are Voigt's averages, an upper bound. Neighbours are counted within 0.4 Å of the sum of their covalent radii but not across four-membered rings, and their means are over the atoms other than hydrogen. The mean bond length averages each kind of bond's median, and leaves out bonds to hydrogen. The formation energy is from the elements' crystals and molecules, whose runs had their own cutoff and k-meshes, with no correction. The electrons' responses are plain r²SCAN's. The spectrum is of independent electrons on a finer mesh, with the empty bands raised by HSE06's shift. The index is at 633 nm, from ε∞ in a finite field, with that spectrum's dispersion. A defect's absorption can pull a cell's index below √ε∞.", "check_against_measurements": {"summary": "Against measurements on deposited films, at their measured densities, this method's mean error, and its root-mean-square error in a change, were: Young's modulus 15% high and 31% (9 cases, and 4 with no value); index 31% high and 76% (10 cases, and 7 with no value); dielectric constant κ 4% low and 23% (13 cases, and 1 with no value). Over amorphous materials of all sorts, they were 1% high and 2% for 50 bond lengths, and 1% high and 13% for 53 coordination numbers. The index did no better than predicting no change. No formation energy or thermal conductivity was compared.", "properties": {"Young's modulus": {"bar": "missed, with an error in a change of 31%, against a bar of 22% and 143% for predicting no change", "least_change_taken_as_resolved": "37%"}, "dielectric constant κ": {"bar": "missed, with an error in a change of 23%, against a bar of 15% and 40% for predicting no change", "least_change_taken_as_resolved": "27%"}, "mean bond length": {"bar": "missed, with an error in a change of 2.7% among films, against a bar of 2% and 22% for predicting no change", "least_change_taken_as_resolved": "4%"}, "mean coordination number": {"bar": "missed, with an error in a change of 13% (15% among films), against a bar of 10% and 69% for predicting no change", "least_change_taken_as_resolved": "17%"}}, "failed": {"refractive index": "an error in a change of 76%, against a bar of 3.5% and 18% for predicting no change"}}, "atoms_in_the_cell": {"H": 36, "N": 28, "Si": 61}, "density_g_per_cm3": 2.211, "youngs_modulus_gpa": 94.087, "mean_coordination": 3.64, "mean_bond_length_angstrom": 2.029, "formation_energy_ev_per_atom": -0.305, "pressure_gpa": 0.69, "static_dielectric_constant": 9.625, "refractive_index": 2.873, "bulk_modulus_gpa": 63.092, "shear_modulus_gpa": 37.591, "electronic_dielectric_constant": 7.165, "hse06_gap_between_levels_at_gamma_ev": 1.164, "failures": [], "structure_from_the_learned_potential": {"cubic_cell_side_angstrom": 11.717, "positions_angstrom": {"H": [[6.054, 10.694, 4.65], [0.828, 10.147, 1.689], [0.795, 10.047, 10.624], [0.079, 9.243, 8.57], [4.86, 3.614, 8.6], [11.377, 8.48, 0.432], [4.342, 5.142, 5.757], [4.038, 9.75, 9.387], [4.209, 8.689, 5.796], [2.116, 11.102, 6.661], [1.502, 10.312, 4.607], [7.214, 9.003, 8.534], [3.422, 7.439, 8.022], [10.533, 10.957, 7.594], [10.575, 7.073, 9.998], [2.7, 9.023, 8.749], [6.498, 1.33, 3.673], [6.362, 8.653, 6.615], [5.047, 7.75, 3.643], [0.711, 6.74, 8.55], [1.213, 8.236, 6.756], [6.093, 10.056, 2.369], [2.257, 4.506, 7.973], [2.588, 2.307, 11.533], [7.719, 10.371, 0.636], [4.356, 10.576, 7.6], [6.944, 9.022, 4.075], [9.541, 9.318, 1.633], [8.812, 8.429, 3.584], [7.091, 2.351, 1.605], [7.721, 11.21, 7.229], [0.468, 3.564, 4.205], [1.056, 7.798, 10.591], [9.452, 11.199, 5.579], [4.012, 5.253, 7.41], [7.167, 3.647, 3.371]], "N": [[2.094, 8.374, 3.154], [3.66, 6.609, 1.685], [1.449, 7.949, 5.817], [0.795, 2.741, 6.848], [0.803, 6.198, 2.094], [5.384, 11.529, 0.362], [5.645, 2.921, 5.46], [1.454, 1.117, 3.808], [1.442, 0.143, 6.634], [3.023, 3.179, 4.722], [2.05, 3.562, 2.16], [5.127, 10.859, 7.006], [4.821, 4.697, 3.317], [7.219, 1.599, 10.742], [2.68, 8.891, 0.38], [3.239, 10.785, 2.385], [0.305, 5.493, 6.547], [3.69, 1.437, 1.981], [3.758, 9.448, 5.289], [4.009, 0.552, 4.739], [3.023, 9.789, 9.328], [6.259, 1.56, 7.765], [3.552, 1.922, 7.185], [2.71, 11.584, 11.425], [6.254, 11.06, 9.473], [1.66, 1.654, 9.263], [4.442, 1.392, 9.888], [2.406, 5.915, 4.276]], "Si": [[0.481, 0.437, 5.186], [9.552, 8.082, 6.679], [9.033, 4.983, 5.001], [10.305, 5.832, 6.781], [2.819, 1.232, 10.418], [0.844, 4.266, 7.625], [10.39, 9.655, 8.29], [5.947, 7.819, 11.045], [9.626, 5.187, 2.763], [6.373, 6.492, 8.989], [6.84, 6.985, 1.353], [6.423, 11.567, 7.827], [9.493, 4.459, 8.602], [4.908, 4.144, 11.692], [3.612, 4.786, 4.55], [1.896, 1.567, 7.5], [4.135, 6.22, 8.495], [9.906, 8.597, 0.387], [5.833, 0.561, 10.591], [7.069, 9.588, 9.898], [4.757, 2.171, 8.37], [3.301, 5.491, 10.532], [3.023, 0.514, 3.332], [6.138, 4.148, 4.304], [7.04, 6.086, 5.201], [9.555, 1.423, 3.409], [4.773, 10.833, 5.346], [9.001, 2.668, 5.37], [0.308, 2.781, 9.739], [2.314, 6.725, 2.744], [1.093, 4.733, 10.881], [10.328, 2.536, 11.54], [2.217, 9.024, 4.735], [5.044, 5.542, 1.827], [1.658, 2.843, 3.738], [11.322, 6.601, 3.385], [9.117, 4.508, 10.964], [8.978, 6.345, 0.79], [10.112, 8.592, 4.273], [0.296, 6.706, 9.968], [7.177, 4.325, 8.488], [8.893, 1.004, 10.465], [10.044, 2.109, 8.627], [0.747, 4.544, 1.487], [2.153, 9.536, 1.912], [0.998, 6.382, 5.238], [2.24, 10.019, 10.834], [9.28, 10.18, 10.359], [10.554, 3.163, 2.045], [4.094, 2.104, 5.53], [3.341, 2.914, 1.251], [10.355, 11.009, 4.399], [3.645, 7.447, 0.127], [6.92, 2.746, 6.675], [6.534, 7.705, 3.57], [3.827, 11.7, 1.034], [6.683, 11.041, 1.448], [7.417, 1.224, 2.518], [7.235, 7.527, 7.042], [10.955, 1.974, 6.447], [7.014, 3.366, 10.644]]}}, "structure_relaxed_by_dft": {"cubic_cell_side_angstrom": 11.717, "positions_angstrom": {"H": [[6.115, 10.725, 4.642], [0.776, 10.143, 1.662], [0.786, 10.037, 10.538], [0.088, 9.309, 8.511], [4.806, 3.62, 8.582], [11.367, 8.452, 0.559], [4.35, 5.155, 5.763], [4.089, 9.796, 9.391], [4.26, 8.663, 5.715], [2.043, 10.96, 6.695], [1.558, 10.352, 4.546], [7.208, 9.024, 8.56], [3.432, 7.428, 7.943], [10.4, 10.986, 7.612], [10.558, 7.071, 9.965], [2.8, 8.976, 8.751], [6.407, 1.365, 3.622], [6.367, 8.667, 6.632], [5.036, 7.668, 3.695], [0.793, 6.785, 8.599], [1.221, 8.278, 6.747], [6.069, 10.065, 2.354], [2.538, 4.465, 7.288], [2.488, 2.361, 11.487], [7.68, 10.412, 0.612], [4.353, 10.63, 7.567], [6.903, 9.034, 4.089], [9.46, 9.274, 1.703], [8.761, 8.379, 3.631], [7.114, 2.385, 1.584], [7.754, 11.213, 7.247], [0.427, 3.564, 4.206], [0.987, 7.812, 10.699], [9.423, 11.135, 5.618], [4.175, 5.257, 7.397], [7.213, 3.682, 3.399]], "N": [[2.066, 8.369, 3.135], [3.645, 6.614, 1.679], [1.437, 7.996, 5.798], [0.852, 2.655, 6.66], [0.766, 6.185, 2.101], [5.346, 11.539, 0.355], [5.668, 2.918, 5.467], [1.433, 1.097, 3.833], [1.441, 0.056, 6.617], [3.044, 3.164, 4.696], [1.996, 3.55, 2.18], [5.154, 10.858, 6.982], [4.818, 4.674, 3.31], [7.203, 1.58, 10.737], [2.669, 8.909, 0.358], [3.199, 10.78, 2.351], [0.337, 5.49, 6.535], [3.643, 1.432, 1.965], [3.801, 9.435, 5.232], [4.023, 0.535, 4.701], [3.073, 9.771, 9.32], [6.255, 1.563, 7.788], [3.579, 1.852, 7.139], [2.672, 11.606, 11.388], [6.234, 11.056, 9.477], [1.695, 1.717, 9.16], [4.411, 1.397, 9.889], [2.406, 5.92, 4.278]], "Si": [[0.461, 0.37, 5.189], [9.561, 8.04, 6.715], [9.048, 4.993, 5.115], [10.345, 5.797, 6.879], [2.767, 1.28, 10.396], [1.089, 4.206, 7.432], [10.369, 9.662, 8.292], [5.95, 7.841, 11.102], [9.58, 5.206, 2.877], [6.373, 6.524, 9.042], [6.839, 6.965, 1.403], [6.44, 11.566, 7.83], [9.47, 4.465, 8.714], [4.862, 4.134, 11.688], [3.61, 4.784, 4.556], [1.916, 1.503, 7.419], [4.148, 6.234, 8.482], [9.893, 8.56, 0.467], [5.801, 0.568, 10.578], [7.068, 9.6, 9.921], [4.73, 2.166, 8.365], [3.26, 5.513, 10.509], [2.994, 0.496, 3.324], [6.144, 4.155, 4.307], [7.033, 6.066, 5.254], [9.49, 1.437, 3.496], [4.809, 10.829, 5.316], [8.991, 2.677, 5.453], [0.441, 3.019, 9.455], [2.289, 6.717, 2.733], [1.055, 4.718, 10.903], [10.486, 2.413, 11.636], [2.238, 9.041, 4.709], [5.02, 5.533, 1.816], [1.63, 2.83, 3.777], [11.306, 6.617, 3.401], [9.17, 4.376, 11.118], [8.971, 6.3, 0.853], [10.08, 8.574, 4.279], [0.29, 6.725, 9.993], [7.167, 4.347, 8.543], [8.917, 1.012, 10.553], [10.091, 2.149, 8.692], [0.678, 4.522, 1.505], [2.107, 9.531, 1.89], [0.997, 6.414, 5.232], [2.232, 10.033, 10.794], [9.296, 10.13, 10.4], [10.414, 3.186, 2.084], [4.117, 2.086, 5.501], [3.315, 2.935, 1.293], [10.308, 10.984, 4.416], [3.644, 7.464, 0.122], [6.922, 2.763, 6.719], [6.528, 7.69, 3.614], [3.777, 11.705, 1.005], [6.646, 11.072, 1.44], [7.388, 1.255, 2.514], [7.221, 7.529, 7.07], [10.95, 1.931, 6.484], [7.01, 3.347, 10.706]]}}, "run_times": ["melt and quenches on learned NEPs in LAMMPS, and an anneal on PET-MAD-S 1.6, 6 runs (125 to 126 atoms): 3,873 to 4,157 s each on 4 vCPUs (Intel Xeon).", "r²SCAN+rVV10 relaxation in VASP, 6 runs (125 to 126 atoms): 758 to 1,359 s each on 16 vCPUs (AMD EPYC, Intel Xeon).", "r²SCAN response to a field in VASP, 3 runs (125 to 126 atoms): 730 to 3,252 s each on 16 vCPUs (AMD EPYC, Intel Xeon).", "r²SCAN+rVV10 force constants in VASP, 3 runs (125 to 126 atoms): 452 to 647 s each on 16 vCPUs (Intel Xeon).", "r²SCAN+rVV10 elastic constants in VASP, 6 runs (125 to 126 atoms): 1,234 to 1,923 s each on 16 vCPUs (AMD EPYC, Intel Xeon).", "HSE06 levels in VASP, 4 runs (125 to 126 atoms): 76 to 172 s each on 16 vCPUs (AMD EPYC).", "r²SCAN optical spectrum in VASP, 4 runs (125 to 126 atoms): 490 to 770 s each on 16 vCPUs (AMD EPYC).", "r²SCAN response to a field in VASP, with no result: 8,712 s on 16 vCPUs (AMD EPYC)."]}